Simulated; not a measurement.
{"title": "Solution and diffusion of Ar in amorphous TiN", "host": "amorphous TiN", "guest": "Ar", "method": "Plane-wave PAW DFT in VASP 6.6.1, as means over periodic cells of 100 to 120 atoms that learned potentials quenched. The learned potential PET-MAD-S 1.6 mapped the guest's sites and hops. r²SCAN chose among them, and relaxed the lowest site and the highest saddle. PBEsol and RPBE are single points on those structures, scaled to their own volumes of the host, and may themselves prefer others. The searches, relaxations and vibrations used 400 eV, the k-point (¼, ¼, ¼), Gaussian smearing of 0.15 eV and, for most elements, cheaper PAW files. The final single points used 500 eV, a shifted 2×2×2 mesh and smearing of 0.1 eV, extrapolated to none, with the files N_GW_new, Ar_GW, Ti_sv. Atoms were moved without spin. r²SCAN's final run was repeated from starting moments for the glass alone, and for another structure if that or a rough test of its own gained over 0.01 eV. The lower counts, and the other methods have no spin. r²SCAN favours moments, so a few μB in a cell needn't mean that the real glass is magnetic. The potential's own forces on the glass alone were subtracted from it, and we added weak springs against the glass's rearrangements, which it puts too low. Sites and tops were ranked by DFT's single points, less the potential's estimate of their further relaxation, and it also chose the steps of DFT's relaxations. The highest saddle was converged on DFT's forces, has a negative curvature along its mode, and was relaxed to both sides. The energies of the other sites and tops are r²SCAN's single points at structures that the potential relaxed, and so are too high, and can lie over the converged saddle. The chain's neighbours and jumps are all the potential's, and its sample of places is spread evenly over the potential's ranking.", "lab_check": "This sort of case hasn't been checked against measurements. For H in metallic glasses, the same calculation mostly gave barriers that were too high, by 30 to 80%, and too low a D.", "known_errors": "Six cells with H, O or F were repeated in r²SCAN in four ways: on a 3×3×3 mesh, at 600 eV with more exact PAW files, relaxed on the final settings, and in a second program (our DFT code). The activation energy of diffusion moved by at most 0.08 eV or 6%, and the solution energy by at most 0.03 eV or 14% for H, and 0.11 eV or 3% for O and F. The search can err by more. A harder map, from another seed, changed neither energy in three cells with H. In six with O or F it left the solution energy alone, and changed the activation energy by −7 to +3%, or once by −13% through a fall of the glass's own. In three with Cl it moved the solution energy by −0.9 to +0.2 eV (up to 70%), and the activation energy by −8 to +39%. Relaxing four more sites in DFT gave a lower total energy in 2 of 12 cells with O or F, by 8 and 24% of the activation energy, perhaps through falls of the glass's own. No other guest had these tests. They came before a further search, with the guest in each host atom's place, which a cell names if it had it. Between the cells of one glass, the activation energy of diffusion has a standard deviation of about 15%. The solution energy's is 0.06 eV for H in alloys and 0.2 eV in nitrides and carbides (of a typical 0.4 eV), 0.2 to 0.3 eV for N, O and F (about 10%), 0.3 to 0.4 eV for B, C and Cl (35 to 50%), and 0.2, 0.45 and 0.7 eV for He, S and Ar (about 20%). Br's is 0.7 eV, as large as its typical value. A smaller difference between two hosts may be chance.", "the_host": {"cells": "2 periodic cells with no surface, chosen from four or five for a low energy and no strong Bragg peak, though so small a cell can be partly ordered or demixed. Learned potentials quenched them from the melt (PET-MAD-S 1.6 at about 700 and 2000 K/ps), with springs to keep hot anions from pairing. The learned PET-MAD-S 1.6 annealed each briefly and kept whichever of 340 or more local disturbances, swaps of unlike atoms among them, lowered it, and r²SCAN relaxed it to about zero stress, in our DFT code, which also gave its density and modulus. Such a glass can still settle further, and a deposited film can be more porous, less pure or crystalline.", "atoms_in_a_cell": {"N": 60, "Ti": 60}, "density_g_cm3": 4.77, "rough_bulk_modulus_GPa": 200.0}, "definitions": "The guest is one added, neutral atom in a cell of fixed size. No atom is taken out, so a slow reaction with the film could end lower. Its solution energy is that of the lowest site found, over the glass and one atom's share of Ar gas, in the same method. The activation energy of permeation is that of the highest saddle on the lowest chain of hops found that repeats without end, in whichever direction is easiest, from the same zero, and can be negative. That of diffusion is the difference of the two. Both are for a dilute guest that has found the lowest site, with no pores, surfaces or other guests, and none of the three includes vibrations. A chain restores the glass once in each period, so any easier way that leaves it changed, as by trading places with its atoms, is missed. Sites at which the potential shows that the glass has had a fall of its own aren't used. Where DFT still finds that the glass's moves at the site or the saddle lower it without the guest, that energy counts from the lower glass. The guest's own damage can hide such a fall, and none is taken out of the total energies of the chain and the other places. Vibrations are the guest's own, harmonic, with the host held, and at the saddle the two highest count. All three can be real there, since the unstable mode also moves the host. A zero-point term is to be added to its energy. D can be off by several orders of magnitude, and by most when cold. It's the chain's mean squared jump times the quantum harmonic rate from the lowest site over the highest saddle, with no tunnelling, no other sites filled and no other saddles. Its mean over the cells is geometric. A partial volume comes from the rise in pressure and the host's rough bulk modulus, and so does the estimated change at a relaxed volume, which isn't included in any value. Neighbours are at most 15% farther than the nearest atom, or 28% once each distance is divided by the sum of the two covalent radii. atoms_near gives the x, y and z from the guest, in Å, of the atoms within 3.4 Å. Charges are Bader's.", "means_over_the_cells": {"solution_energy_eV": {"r²SCAN": 2.44, "PBEsol": 2.24, "RPBE": 3.02}, "activation_energy_of_permeation_eV": {"r²SCAN": 7.55, "PBEsol": 7.06, "RPBE": 7.67}, "activation_energy_of_diffusion_eV": {"r²SCAN": 5.33, "PBEsol": 5.07, "RPBE": 4.91}, "zero-point_terms_eV": {"r²SCAN": {"solution_energy": 0.04, "activation_energy_of_permeation": 0.04, "activation_energy_of_diffusion": 0.0}}, "log10_of_D_in_m²_per_s": {"25 °C": {"r²SCAN": -97.4, "PBEsol": -93.1, "RPBE": -90.3, "spread": 7.1}, "100 °C": {"r²SCAN": -79.3, "PBEsol": -75.8, "RPBE": -73.6, "spread": 5.7}, "400 °C": {"r²SCAN": -47.2, "PBEsol": -45.3, "RPBE": -44.0, "spread": 3.1}}, "log10_of_the_ideal_gas's_pressure_in_bar_that_half_fills_the_lowest_site": {"25 °C": {"r²SCAN": 48.3, "PBEsol": 44.9, "RPBE": 58.0, "spread": 13.1}, "100 °C": {"r²SCAN": 39.9, "PBEsol": 37.2, "RPBE": 47.6, "spread": 10.4}, "400 °C": {"r²SCAN": 25.1, "PBEsol": 23.6, "RPBE": 29.3, "spread": 5.8}}}, "methods_agree_on_the_sign_of": {"solution_energy": true, "activation_energy_of_permeation": true}, "methods'_spread_as_a_%_of_the_activation_energy_of_diffusion": 8, "by_cell": {"cell 1": {"search": "On the potential, 220 starts, 100 shakes of the lower sites and 513 rough paths gave sites at 76 places over 1 Å apart, and 29 saddles. No saddles were found to join 9 of the paths that were refined, which count by their highest points. Of its 159 minima, 9 weren't used, as the glass there had made a move that, on the potential, also lowers it without the guest. In its further search for the lowest site, 1650 starts had the guest in a host atom's place, and that atom in a hole beside it.", "solution_energy_eV": {"r²SCAN": 2.23, "PBEsol": 1.99, "RPBE": 2.77}, "activation_energy_of_permeation_eV": {"r²SCAN": 7.55, "PBEsol": 7.06, "RPBE": 7.67}, "activation_energy_of_diffusion_eV": {"r²SCAN": 5.33, "PBEsol": 5.07, "RPBE": 4.91}, "r²SCAN": {"lowest_site": {"neighbours_Å": "Ti 2.44, Ti 2.61, Ti 2.64, N 2.69", "charge_e": -0.14, "cell's_moment_μB": {"with_the_guest": 0.0, "glass_alone": 0.0}, "wavenumbers_per_cm": "140, 215, 291", "partial_volume_Å³": 7.7, "estimated_change_at_a_relaxed_volume_eV": -0.13, "host's_largest_move_Å": "Ti 5.62", "without_the_guest": "the glass relaxes to another state, at -0.97 eV on the searches' settings", "atoms_near": "Ti 0.38 -0.24 2.39; Ti -0.17 -2.04 -1.61; Ti -0.36 2.43 0.96; N 0.69 -0.31 -2.58; N 1.65 -2.16 -0.77; N 1.18 1.64 2.04; N -2.00 -1.31 -1.69; N -2.34 1.80 0.52; N 1.00 2.85 -0.38; Ti -2.40 0.51 2.00; N 2.99 0.70 -0.80; N 0.00 -2.36 2.20; Ti 2.50 -0.85 -1.87; Ti -3.10 0.11 -0.95; Ti -1.06 0.23 -3.07; N -2.95 -1.06 0.97; Ti 1.17 -3.04 0.80; Ti 2.71 1.85 0.82"}, "highest_saddle": {"neighbours_Å": "N 2.36, N 2.37, Ti 2.37, Ti 2.39, Ti 2.48, N 2.55, N 2.60, Ti 2.72", "charge_e": -0.17, "cell's_moment_μB": {"with_the_guest": 0.0, "glass_alone": 0.0}, "wavenumbers_per_cm": "172, 323, 354", "partial_volume_Å³": 22.1, "estimated_change_at_a_relaxed_volume_eV": -0.29, "host's_largest_move_Å": "Ti 1.23", "without_the_guest": "the glass relaxes to another state, at +0.82 eV on the searches' settings", "atoms_near": "N 2.16 0.96 0.07; N -1.02 0.26 2.12; Ti 1.58 0.09 -1.77; Ti -1.33 -0.60 -1.90; Ti 2.09 -1.17 0.64; N -2.19 1.16 -0.58; N 0.49 -1.85 -1.76; Ti -1.39 2.02 1.18; N -2.16 -1.68 -0.38; Ti 0.89 0.56 2.85; Ti -2.91 0.09 0.98; Ti -1.07 -1.66 2.37; N -0.27 0.90 -2.95; N 1.03 -1.62 2.50; Ti -0.61 -3.20 -0.59; Ti -1.51 2.34 -1.93"}, "total_energies_over_the_lowest_site's_on_the_searches'_settings_eV": {"an_even_sample_of_the_places": [["5 N, 6 Ti", 3.57], ["3 N, 5 Ti", 4.01], ["2 N, 6 Ti", 5.29], ["2 N, 4 Ti", 5.09], ["4 N, 5 Ti", 5.46], ["2 N, 5 Ti", 6.84], ["1 N, 5 Ti", 6.86], ["1 N, 6 Ti", 7.44], ["2 N, 4 Ti", 7.4], ["4 Ti", 8.59]], "one_period_of_the_chain": [{"from": "4 N, 4 Ti", "site_eV": 5.34, "jump_Å": 1.9, "through": "4 N, 4 Ti", "converged_saddle_eV": 6.5}, {"from": "3 N, 4 Ti", "site_eV": 6.48, "jump_Å": 1.7, "saddle": "none on the potential"}, {"from": "6 N, 6 Ti", "site_eV": 3.96, "jump_Å": 2.6, "through": "3 N, 3 Ti", "rough_path's_top_eV": 5.91}, {"from": "4 Ti", "site_eV": 4.36, "jump_Å": 0.0, "through": "4 Ti", "top_eV": 4.43}, {"from": "4 Ti", "site_eV": 4.46, "jump_Å": 0.7, "through": "1 N, 5 Ti", "top_eV": 4.93}, {"from": "3 N, 5 Ti", "site_eV": 4.32, "jump_Å": 2.7, "through": "2 N, 5 Ti", "rough_path's_top_eV": 5.38}, {"from": "3 N, 6 Ti", "site_eV": 4.36, "jump_Å": 0.6, "through": "4 N, 6 Ti", "rough_path's_top_eV": 5.44}, {"from": "4 N, 4 Ti", "site_eV": 4.94, "jump_Å": 0.5, "through": "4 N, 4 Ti", "top_eV": 4.92}, {"from": "5 N, 6 Ti", "site_eV": 4.44, "jump_Å": 1.1, "through": "7 N, 6 Ti", "top_eV": 4.43}, {"from": "4 N, 5 Ti", "site_eV": 4.1, "jump_Å": 0.2, "through": "4 N, 5 Ti", "top_eV": 5.29}, {"from": "5 N, 6 Ti", "site_eV": 4.6, "jump_Å": 0.1, "through": "5 N, 5 Ti", "top_eV": 4.78}, {"from": "6 N, 4 Ti", "site_eV": 4.72, "jump_Å": 0.1, "through": "6 N, 4 Ti", "top_eV": 4.82}, {"from": "6 N, 5 Ti", "site_eV": 4.4, "jump_Å": 1.9, "through": "5 N, 5 Ti", "rough_path's_top_eV": 5.59}, {"from": "5 N, 4 Ti", "site_eV": 5.55, "jump_Å": 2.3, "through": "2 N, 4 Ti", "top_eV": 6.22}, {"from": "3 N, 4 Ti", "site_eV": 4.35, "jump_Å": 1.3, "through": "2 N, 5 Ti", "top_eV": 5.46}, {"from": "4 N, 5 Ti", "site_eV": 5.49, "jump_Å": 0.6, "through": "2 N, 5 Ti", "top_eV": 5.88}, {"from": "3 N, 6 Ti", "site_eV": 6.0, "jump_Å": 1.9, "through": "3 N, 3 Ti", "top_eV": 6.08}]}}}, "cell 2": {"search": "On the potential, 220 starts, 100 shakes of the lower sites and 616 rough paths gave sites at 77 places over 1 Å apart, and 23 saddles. No saddles were found to join 27 of the paths that were refined, which count by their highest points. In its further search for the lowest site, 1608 starts had the guest in a host atom's place, and that atom in a hole beside it.", "solution_energy_eV": {"r²SCAN": 2.66, "PBEsol": 2.49, "RPBE": 3.26}, "no_activation_energy": "DFT converged no saddle at the highest top of the lowest chain. r²SCAN's single point at the potential's structure for that top lies 4.52 eV over the lowest site, in total energy on the searches' settings.", "r²SCAN": {"lowest_site": {"neighbours_Å": "Ti 2.68, Ti 2.71, N 2.76, N 2.77, Ti 2.82, Ti 2.89, N 2.93, N 2.94, N 3.06, N 3.07, Ti 3.23, Ti 3.36, Ti 3.37", "charge_e": -0.15, "cell's_moment_μB": {"with_the_guest": 0.0, "glass_alone": 0.0}, "wavenumbers_per_cm": "152, 193, 222", "partial_volume_Å³": 9.0, "estimated_change_at_a_relaxed_volume_eV": -0.06, "host's_largest_move_Å": "N 4.75", "without_the_guest": "the glass relaxes to another state, at +0.36 eV on the searches' settings", "atoms_near": "Ti 1.86 -1.89 0.36; Ti 2.21 1.27 0.93; N 0.38 2.32 1.45; N -2.41 -1.36 -0.01; Ti -1.50 -1.74 1.64; Ti 0.66 -1.71 -2.24; N -1.23 -0.99 -2.46; N 0.44 -2.11 1.99; N -0.64 2.38 -1.82; N 0.20 -2.97 -0.73; Ti 0.84 3.05 -0.64; N -2.52 1.90 0.96; Ti -0.52 0.82 -3.22; Ti -2.34 2.25 -0.92"}, "total_energies_over_the_lowest_site's_on_the_searches'_settings_eV": {"an_even_sample_of_the_places": [["1 N, 4 Ti", 1.12], ["4 N, 5 Ti", 2.18], ["5 N, 5 Ti", 3.55], ["1 N, 6 Ti", 3.64], ["4 N, 5 Ti", 3.41], ["1 N, 4 Ti", 4.53], ["4 N, 7 Ti", 5.21], ["3 N, 4 Ti", 6.05], ["1 N, 5 Ti", 6.04], ["4 N, 6 Ti", 7.0]]}}}}, "doubts": ["Some of these results are doubtful; see the notes after them."], "notes_on_the_results": {"doubts": ["In cell 1, some or all of the glass's moves at the lowest site lead, without the guest, to a state 1.01 eV lower in r²SCAN. That energy counts from the lower glass, and the values that rest on it are unsure by as much.", "In cell 1, at the lowest site one of the host's Ti atoms has moved 5.6 Å, to another place. The search can miss lower sites of that sort, and the way to this one wasn't calculated.", "In cell 1, the motion across the highest saddle is chiefly that of the host's atoms, so the guest's own vibrations give a poor prefactor.", "In cell 2, at the lowest site one of the host's N atoms has moved 4.8 Å, to another place. The search can miss lower sites of that sort, and the way to this one wasn't calculated.", "The mean activation energies are over only 1 of the 2 cells."]}, "run_times": ["r²SCAN relaxation of the glass alone, in VASP, 2 runs (120 atoms): 618 to 642 s each on 16 vCPUs (AMD EPYC, Intel Xeon).", "a map of the guest's sites and hops on the learned potential PET-MAD-S 1.6, 2 runs (121 atoms): 6,069 to 7,215 s each on 32 vCPUs (AMD EPYC).", "r²SCAN single points, relaxations and vibrations at the guest's sites, in VASP, 7 runs (121 atoms): 649 to 5,018 s each on 32 vCPUs (AMD EPYC, Intel Xeon).", "final r²SCAN single point without spin, in VASP, 8 runs (120 to 121 atoms): 1,067 to 1,920 s each on 32 vCPUs (AMD EPYC, Intel Xeon).", "final r²SCAN single point with spin, in VASP, 2 runs (120 atoms): 1,602 to 3,485 s each on 32 vCPUs (AMD EPYC, Intel Xeon).", "r²SCAN single points with and without spin, in VASP, 6 runs (120 to 121 atoms): 650 to 873 s each on 16 vCPUs (AMD EPYC, Intel Xeon).", "final PBEsol single point without spin, in VASP, 8 runs (120 to 121 atoms): 341 to 601 s each on 32 vCPUs (AMD EPYC, Intel Xeon).", "final RPBE single point without spin, in VASP, 8 runs (120 to 121 atoms): 424 to 786 s each on 32 vCPUs (AMD EPYC, Intel Xeon).", "r²SCAN relaxation of the glass with its guest taken out, in VASP, 34 runs (120 atoms): 812 to 2,508 s each on 16 vCPUs (AMD EPYC, Intel Xeon).", "r²SCAN single points, saddles and vibrations along the guest's chains of hops, in VASP, 2 runs (121 atoms): 14,814 to 22,824 s each on 32 vCPUs (Intel Xeon).", "the guest in the host's atoms' places, on the learned potential PET-MAD-S 1.6, 2 runs (121 atoms): 3,653 to 3,974 s each on 32 vCPUs (AMD EPYC).", "r²SCAN single points of the guest's gas or crystal, in VASP (1 atoms): 42 s on 16 vCPUs (AMD EPYC).", "PBEsol single points of the guest's gas or crystal, in VASP (1 atoms): 31 s on 16 vCPUs (AMD EPYC).", "RPBE single points of the guest's gas or crystal, in VASP (1 atoms): 34 s on 16 vCPUs (AMD EPYC)."]}